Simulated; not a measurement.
{"formula": "RuSe2", "space_group": "Pa-3", "property": "Seebeck coefficient against doping and temperature", "of": {"carriers": "electrons"}, "method": {"name": "Boltzmann equation at a constant relaxation time, on HSE06's bands with spin–orbit coupling, as our own script fitted them to its levels and r²SCAN's", "program": "The DFT code and BoltzTraP2 26.3.1", "known_error": "In our tests on 16 doped crystals with gaps under 1 eV in r²SCAN, it missed 66 measured coefficients by 20 μV/K in the median, and nine in ten by under 70."}, "notes": ["BoltzTraP2 interpolated the bands from 126 k-points that symmetry leaves distinct, and misses further points near the edges by about 3 meV.", "Each mass is that of one parabolic band with as many electrons and the same conductivity or Seebeck coefficient. Those are of the electrons alone, and count the undoped crystal's own among them.", "While one sign of carrier conducts, the coefficient depends on how the relaxation time changes with energy, and not on its length. The second set of values has scattering in proportion to the density of states, which in doped crystals missed measurements by more, nearly always falling short, and sometimes had the wrong sign.", "The highest power factor is sought among the dopings of 10¹⁷ to 10²¹ per cm³ that give the coefficient the carriers' own sign, and leave the Fermi level within 0.5 eV of the gap.", "Doping only moves the Fermi level in the static crystal's bands, which is crude at 10²¹ per cm³. Phonon drag and polarons are left out, and whether the crystal can be so doped or so heated isn't calculated."], "caution": "Some of these results are doubtful; see the notes after them.", "values": {"net_doping_per_cm3": [1e+18, 1e+19, 1e+20, 1e+21], "seebeck_coefficient_microvolt_per_K": {"300 K": [-354, -170, -49, null], "600 K": [-446, -252, -93, null], "900 K": [-496, -304, -130, null]}, "seebeck_coefficient_with_scattering_by_density_of_states_microvolt_per_K": {"300 K": [-303, -128, -27, null], "600 K": [-393, -203, -55, null], "900 K": [-443, -250, -82, null]}, "conductivity_over_relaxation_time_1e18_per_ohm_m_s": {"300 K": [0.081, 0.79, 7.1, null], "600 K": [0.076, 0.76, 6.9, null], "900 K": [0.074, 0.72, 6.6, null]}, "undoped_seebeck_coefficient_microvolt_per_K": {"900 K": -524}, "undoped_seebeck_coefficient_with_scattering_by_density_of_states_microvolt_per_K": {"900 K": -622}, "undoped_conductivity_over_relaxation_time_1e18_per_ohm_m_s": {"900 K": 0.0099}, "undoped_carriers_of_each_sign_per_cm3": {"900 K": 1.2e+17}, "fermi_level_above_the_conduction_band_bottom_eV": {"300 K": [-0.04, 0.04, 0.21, null], "600 K": [-0.14, -0.01, 0.2, null], "900 K": [-0.26, -0.07, 0.18, null]}, "conductivity_mass_in_electron_masses": {"300 K": [0.35, 0.36, 0.4, null], "600 K": [0.37, 0.37, 0.41, null], "900 K": [0.39, 0.39, 0.42, null]}, "seebeck_mass_in_electron_masses": {"300 K": [0.34, 0.34, 0.36, null], "600 K": [0.34, 0.35, 0.36, null], "900 K": [0.35, 0.35, 0.36, null]}, "highest_power_factor_over_relaxation_time_1e10_W_per_m_K2_s": {"300 K": 2.4, "600 K": 6.5, "900 K": 11}, "doping_at_that_power_factor_per_cm3": {"300 K": 2e+19, "600 K": 5e+19, "900 K": 8e+19}, "seebeck_coefficient_at_that_power_factor_microvolt_per_K": {"300 K": -130, "600 K": -136, "900 K": -143}, "gap_of_these_bands_eV": 1.24}, "structure": {"cell": {"a": 5.971}, "sites": [["Ru", "4a", 0, 0, 0], ["Se", "8c", 0.3803, 0.3803, 0.3803]], "relaxed_in": "r²SCAN", "starting_structure": "a measured one from the Crystallography Open Database"}, "ground_state": {"method": "r²SCAN", "program": "dft", "energy_above_hull_meV_per_atom": 0, "magnetic_order": "none"}, "notes_on_the_results": {"notes": ["The bands are r²SCAN's, corrected by a fit to HSE06's own levels at 46 k-points. Near the edges the fit misses a point that is left out of it by about 13 meV, on average.", "The bands have a gap of 1.24 eV, against a gap of 0.49 eV in r²SCAN with spin–orbit coupling.", "Within 0.3 eV of their bottom, the conduction bands have minima at Γ (one valley). Near the valence band's top the fit misses one of HSE06's own levels by 47 meV.", "The undoped values hang on the gap, and the coefficient above all on the assumption that electrons and holes have the same relaxation time. At 900 K the coefficient can be tens of μV/K off, since the sums count no state over 18 kT from the Fermi level. At 300 and 600 K the gap is too wide for the sums to give them.", "A null Seebeck coefficient at one doping is where the Fermi level would lie over 0.5 eV beyond the gap, which wasn't calculated.", "The remaining notes are on the crystal's structure and ground state.", "At its size, the gap in r²SCAN is typically 20 to 40% too narrow, by our tests, and can be under half the real one."]}, "run_times": {"this_property": ["r²SCAN+SOC single point with band energies, 7 runs (12 atoms, 5×5×5 k-mesh): from 10 s (bands at 4 k-points) to 23 s (bands at 45 k-points) on 16 vCPUs (AMD EPYC), summing to 1.9 min.", "Gaussian-process model of a hybrid's correction to the bands, 4 runs: 1 to 2 s each on 4 vCPUs (AMD EPYC), summing to 6 s.", "HSE06+SOC single point with band energies, 7 runs (12 atoms, 3×3×3 k-mesh, bands at 6 k-points, light settings): 68 s to 1.9 min each on 32 vCPUs (AMD EPYC), summing to 10 min.", "BoltzTraP2, band interpolation and Boltzmann transport (12 atoms, 13 bands, 126 irreducible k-points): 4 s on 4 vCPUs (AMD EPYC).", "BoltzTraP2, band interpolation and search for valleys (12 atoms, 13 bands, 126 irreducible k-points): 2 s on 4 vCPUs (AMD EPYC).", "Together these used 5.8 vCPU-hours."]}}